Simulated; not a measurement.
{"formula": "Ca2Y", "space_group": "Cmcm", "property": "relaxed structure and formation energy", "method": {"name": "r²SCAN", "program": "dft", "known_error": "On alloys and other crystals with few anions or none in our tests, it missed measured formation enthalpies by 0.05 eV per atom and volumes by 1.5% on average. Its competing phases and elements may have used any of our builds. Put on one zero, their energies agreed within 0.13 meV per atom in nine of ten, but about one magnetic run in fifty ended in another state."}, "notes": ["A learned potential took the relaxation's first steps, and DFT finished it. No distortion of lower symmetry was looked for, except any that an order of spins or orbitals brings, so the crystal may be unstable against one.", "The hull is built from a list of measured and predicted phases of these elements, in the same method. Most of those were relaxed by a learned potential and then loosely by DFT, which in a few left the potential's cell as it was.", "In our tests the cohesive energies of 22 transition metals missed by 0.4 eV per atom on average, and a compound carries its elements' errors in proportion.", "The states at the Fermi level are averaged over about 0.1 eV.", "A label such as Ca1 counts that element's sites, in the structure's order.", "The formation energy is relative to fcc Ca and hcp Y (ferromagnetic in r²SCAN, unlike the real metal; the moments lower that metal by about 40 meV per Y atom).", "r²SCAN can give a metal moments that are too large, or that the real one lacks, and can choose the wrong order."], "caution": "Some of these results are doubtful; see the notes after them.", "structure": {"cell": {"a": 3.794, "b": 20.106, "c": 6.105}, "sites": [["Ca", "4c", 0, 0.061, 0.25], ["Ca", "4c", 0, 0.3815, 0.25], ["Y", "4c", 0, 0.7246, 0.25]], "relaxed_in": "r²SCAN", "before_relaxation": {"source": "a calculated one from the Alexandria database", "space_group": "Cmcm", "cell": {"a": 3.766, "b": 19.98, "c": 6.041}, "sites": [["Ca", "4c", 0, 0.0598, 0.25], ["Ca", "4c", 0, 0.3818, 0.25], ["Y", "4c", 0, 0.7251, 0.25]]}}, "values": {"formation_energy_eV_per_atom": 0.065, "energy_above_hull_meV_per_atom": 65, "cohesive_energy_eV_per_atom": 2.7, "band_gap_eV": 0.0, "states_at_fermi_level_per_eV_per_atom": 0.99, "unenhanced_sommerfeld_coefficient_mJ_per_K2_per_mol_of_atoms": 2.33, "density_g_per_cm3": 2.41, "volume_Å3_per_atom": 38.81, "magnetic_order": "antiferromagnetic", "kind_of_order_is_decided_in_this_method": true, "net_moment_μB_per_formula_unit": 0.0, "dimensions_of_bonding": 3, "is_polar": false, "nearest_neighbours_Å": {"Ca–Y": 3.68, "Ca–Ca": 3.78}, "neighbours": {"Ca1": "10 Ca at 3.78 to 4.08 Å and 2 Y at 3.80 Å [anticuboctahedron]", "Ca2": "4 Y (2 at 3.68 and 2 at 3.72 Å) and 8 Ca (4 at 3.78, 2 at 3.79 and 2 at 4.08 Å) [anticuboctahedron]", "Y": "6 Ca (2 at 3.68, 2 at 3.72 and 2 at 3.80 Å) and 6 Y (4 at 3.74 and 2 at 3.79 Å) [anticuboctahedron]"}, "lowest_mixture_of_other_formulas": [{"formula": "Ca", "share_of_atoms": 0.667}, {"formula": "Y", "share_of_atoms": 0.333}], "energy_above_that_mixture_meV_per_atom": 65}, "notes_on_the_results": {"notes": ["Another structure of this formula, one built by analogy in space group P-3m1, lies 26 meV per atom below the crystal. That structure has a formation energy of 0.039 eV per atom and 39.3 Å³ per atom, and is listed with 6 atoms in its primitive cell. On its own mesh of k-points, that structure's gap is zero in r²SCAN.", "The relaxed crystal is itself among the listed phases, one built by analogy.", "In its magnetic order, a distortion strains the crystal by up to 0.6% and shifts atoms by up to 0.04 Å, which is averaged out in the structure that is given."]}, "run_times": {"relaxation_and_ground_state": ["The learned potential PET-MAD, first guess at the structure, which DFT may not use (6 atoms): 10 s on 4 vCPUs (Intel Xeon).", "r²SCAN single point, 5 runs (6 atoms): from 11 s (240 k-points, light settings) to 53 s (240 k-points, spin-polarised, light settings) on 4 vCPUs (AMD EPYC), summing to 2.2 min.", "r²SCAN single point, 8 runs (spin-polarised, light settings): from 14 s (12 atoms, 120 k-points) to 53 s (12 atoms, 144 k-points) on 16 vCPUs (AMD EPYC), summing to 3.4 min.", "r²SCAN relaxation, 4 runs (spin-polarised): from 21 s (6 atoms, 200 k-points, 6 steps) to 63 s (12 atoms, 180 k-points, 2 steps) on 16 vCPUs (AMD EPYC), summing to 2.4 min.", "r²SCAN single point with band energies (12 atoms, 180 k-points, bands at 156 k-points, spin-polarised): 49 s on 16 vCPUs (AMD EPYC).", "Together these used 1.9 vCPU-hours."]}}